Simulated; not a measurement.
{"formula": "LaPt2P2", "space_group": "I4/mmm", "property": "electric field gradients and quadrupole couplings", "method": {"name": "r²SCAN", "program": "dft", "known_error": "In our tests on 74 crystals, 83 quadrupole couplings of various elements lay typically 10% from the measured ones, and within 25% four times in five, though small ones can be far off."}, "notes": ["The gradients are for atoms at rest. Vzz is the tensor's principal value of largest size. A coupling is the size of eQVzz/h, for the isotope's tabulated quadrupole moment Q (Stone, IAEA, INDC(NDS)-0833, 2021). A site's number counts its element's sites in the structure's order.", "Spin–orbit coupling is left out, which can move the gradients at and beside Pt. In our tests it moved some heavy elements' by next to nothing, and Bi's in Bi₂Se₃ by over half."], "caution": "Some of these results are doubtful; see the notes after them.", "structure": {"cell": {"a": 4.324, "c": 19.27}, "sites": [["La", "4e", 0, 0, 0.1256], ["Pt", "4c", 0, 0.5, 0], ["Pt", "4e", 0, 0, 0.3049], ["P", "4d", 0, 0.5, 0.25], ["P", "4e", 0, 0, 0.4302]], "relaxed_in": "r²SCAN", "starting_structure": "a guess, made by putting other elements into another crystal's structure, and relaxing or resizing it with learned potentials"}, "values": {"sites": {"La": {"Vzz_1e21_V_per_m2": -3.16, "asymmetry": 0.0, "Vzz_axis": "along c (towards a neighbouring Pt)", "isotope": "139La", "quadrupole_coupling_size_MHz": 15.8, "highest_NQR_line_MHz": 3.38}, "Pt1": {"Vzz_1e21_V_per_m2": null}, "Pt2": {"Vzz_1e21_V_per_m2": null}, "P1": {"Vzz_1e21_V_per_m2": -2.56, "asymmetry": 0.0}, "P2": {"Vzz_1e21_V_per_m2": 1.72, "asymmetry": 0.0}}}, "ground_state": {"method": "r²SCAN", "program": "dft", "energy_above_hull_meV_per_atom": 83, "magnetic_order": "none"}, "notes_on_the_results": {"notes": ["In 10²¹ V/m², Vzz comes out as +4.57 (asymmetry 0.54) at Pt1 and −2.44 (asymmetry 0.00) at Pt2. That isn't given as a value, since it's what is left of large parts that cancel, on which our codes have disagreed.", "At P1 and P2, a coarser mesh of k-points may change the gradient by up to a quarter, or by 0.04 × 10²¹ V/m² where it is small.", "The remaining notes are on the crystal's structure and ground state.", "Learned potentials relaxed some other structures of this formula and put them higher, and DFT didn't calculate them, so one may still be lower."]}, "run_times": {"this_property": ["r²SCAN single point with electric field gradients, 2 runs (10 atoms): 9 s (1,125 k-points) and 15 s (2,352 k-points) on 16 vCPUs (AMD EPYC)."]}}